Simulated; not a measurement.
{"formula": "Ba2PtZrO6", "space_group": "Fm-3m", "property": "point defect", "of": {"defect": "Zr vacancy"}, "method": {"name": "HSE06 supercell at one k-point, with the atoms held where r²SCAN left them after a search in PBEsol, and corrected for its size", "program": "VASP 6.6.1, with our DFT code for the band gap and the permittivities, and pydefect 0.10.1 for the correction", "known_error": "This sort of defect wasn't checked systematically, but donors' levels deeper than 0.1 eV were 0.3 eV from measured ones on average, and anion vacancies' 0.5 eV; it binds localised holes less deeply than our study in r²SCAN, by up to 2 eV in the widest gaps."}, "notes": ["At a charge of −2 or above, the vacancy's holes can bond the anions around it in many ways. So further starting structures brought those anions together, or moved one towards the empty site. The most promising new structures, if any, were also relaxed in r²SCAN, and count where it finds them clearly lower. A still lower one isn't ruled out.", "In such a compound of Pt, HSE06's gap may be too wide as well as too narrow, and the levels' depths err with it.", "The remaining notes are on the crystal's structure and ground state.", "In our tests on compounds of Rh, Ir, Pd, Pt or Au with oxygen or a halogen, the gap in r²SCAN was typically 30 to 50% narrower than HSE06's, which may itself be too wide.", "With spin–orbit coupling a gap in r²SCAN is usually too narrow, so it needn't be nearer the real one than the gap without."], "values": {"host_band_gap_eV": 3.31, "stable_charges": null, "transition_levels": [{"charges": "0/-1", "above_valence_band_eV": null, "below_conduction_band_eV": null}, {"charges": "-1/-2", "above_valence_band_eV": null, "below_conduction_band_eV": null}, {"charges": "-2/-3", "above_valence_band_eV": null, "below_conduction_band_eV": null}, {"charges": "-3/-4", "above_valence_band_eV": 1.0, "below_conduction_band_eV": 2.31}]}, "structure": {"cell": {"a": 8.211}, "sites": [["Ba", "8c", 0.25, 0.25, 0.25], ["Pt", "4a", 0, 0, 0], ["Zr", "4b", 0.5, 0.5, 0.5], ["O", "24e", 0.2464, 0, 0]], "relaxed_in": "r²SCAN", "starting_structure": "a calculated one from the Alexandria database"}, "ground_state": {"method": "r²SCAN", "program": "our DFT code", "energy_above_hull_meV_per_atom": 0, "magnetic_order": "none"}, "notes_on_the_results": {"notes": ["Charges from +2 to −4 were calculated, in a supercell of 60 atoms whose images lie 10.1 Å apart. There, at one mean-value k-point, away from Γ, VASP relaxed 37 defect structures with PBEsol, and then, with r²SCAN, the best at each charge that the defect held. A relaxation stops, often at its first step in the second functional, once it is predicted to gain under 4 meV more in the first or 8 meV in the second, and that gain is counted. One that runs out of steps may have up to 50 meV left. The size correction (after Kumagai and Oba) uses a static permittivity of 19.7.", "VASP then ran HSE06 on two of the defect's structures and on the perfect cell, with the atoms held. Those are the states that were stable in r²SCAN or might become so, and the hybrid hasn't tested any other charge. The valence-band top is the perfect cell's highest level, moved by r²SCAN's step from its k-point to the true top, and the gap of 3.3 eV is HSE06's by our DFT code. These values leave out spin–orbit coupling, which narrows the ground state's gap by 0.12 eV.", "As the Fermi level rises through the gap, the defect's charge seems to go from 0 to −1, then −2, then −3, then −4. (0/−1) isn't settled: at a charge of 0, a further hole may well be held like the one before it, but this method can't show by how much. (−1/−2) isn't settled: at a charge of −1, a further hole may well be held like the one before it, but this method can't show by how much. (−2/−3) isn't settled: at a charge of −2, a further hole may well be held like the one before it, but this method can't show by how much. (−3/−4) lies 1.00 eV above the valence-band top and 2.31 eV below the conduction-band bottom. It isn't known whether the defect can turn positive.", "Counting from the valence-band top, the study from r²SCAN's energies, in the same gap, has (0/−1) not settled; (−1/−2) not settled; (−2/−3) not settled; (−3/−4) at 1.20 eV. That study's energy at a charge of −3 isn't plain r²SCAN's, whose self-interaction tends to spread a carrier. The trapped hole's energy is taken from its orbital, as calculated in the same structure without that carrier. Not all of that study's levels are settled.", "At a charge of −4, its 6 nearest O (at first 2.08 Å away) move about 0.1 Å outwards. At a charge of −3, with one unpaired electron and 76% of the atoms' spin on one O and one Pt, its 6 nearest O (at first 2.08 Å away) move about 0.1 Å outwards.", "With self-interaction taken out, the study in r²SCAN traps a hole 1.20 eV from the valence-band top, at a charge of −3. Methods can differ by half an eV or more on such a carrier, even on one structure."]}, "run_times": {"this_property": ["Our DFT code, HSE06 single point (10 atoms, 4×4×4 k-mesh): 10 s on 16 vCPUs (AMD EPYC).", "Our DFT code, r²SCAN single point with band energies (10 atoms, 5×5×5 k-mesh, bands at 4 k-points): 10 s on 4 vCPUs (Intel Xeon).", "Our DFT code, r²SCAN DFPT Γ-point phonons, permittivity and Born charges with their ground state (10 atoms, 5×5×5 k-mesh, further k-points of its own for the field's response): 25 s on 16 vCPUs (AMD EPYC).", "pydefect, finite-size charge corrections, 39 runs: 1 to 3 s each on 4 vCPUs (AMD EPYC), summing to 89 s.", "Its runs, timed or not, include those on the perfect crystal, and the semilocal search for the defect's structures."]}}